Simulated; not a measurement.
{"property": "binding of a point defect to a dislocation", "host": "SiC", "host_structure": "zinc-blende", "dislocation": "Lomer edge dislocation", "burgers_vector": "1/2⟨110⟩, 3.08 Å long", "line": "⟨110⟩", "glide_plane": "{001}", "core": "C core", "form": "5/7 ring (rings as seen along the line)", "defect": "W in place of Si", "series": ["Substitutes for Si, and its vacancy, at the Lomer edge dislocation (C core) in 3C-SiC, by defect", "W in place of Si at the dislocations of 3C-SiC, by dislocation"], "definition": "The defect's energy in the perfect crystal less that at its best place found at the core, each over the same cell without it, so that a positive value means attraction. The defect is defined by the atoms added and removed, and may take any shape. The main value has the Fermi level at the middle of each method's own gap, and on each side the charge that HSE06 makes stable there, among those found. The cores' own bands keep their filling.", "cell": "A periodic cell of 560 atoms, 12.3 Å long along the line, has two straight dislocations of opposite sign. Each lies 15 Å from the nearest other, and the cell was strained to cancel its mean stress, except along the line. The two cores are chemically unlike. One dislocation takes the defect.", "method": "Plane-wave PAW DFT in our DFT code, at 0 K, with no vibrations or spin–orbit coupling. Every run has a cutoff of 330 eV (the middle of its fade, and below the program's default for many elements) and Gaussian smearing of 0.01 eV. r²SCAN relaxed the structures, at its own lattice. The values in HSE06 and a dielectric-dependent r²SCAN hybrid (15.3% exact exchange, which is 1/ε∞ in r²SCAN) are single points on those. Each supercell's energy follows our DFT code's search for lower electronic states, magnetic ones included. The reference is a perfect supercell of 576 atoms with the same length along the line. Forces are under 0.02 eV/Å, at the k-point (¼, ¼, ¼). Charged cells have Kumagai and Oba's correction, with r²SCAN's static permittivity (a mean of 9.8), and the two cells are aligned by the potential at the atoms farthest from the cores. A charge counts only where our own test finds its carriers bound to the defect, and not spread through the cell or along a core. A carrier that only a hybrid's own relaxation would trap is missed.", "search": "At the core the learned potential PET-MAD made 55 relaxations, from unlike sites and from random leaps. At each charge of the main search another learned potential relaxed 32 starts. DFT relaxed 14 structures: the lowest of those and some sites picked for their strain or bonding, and at other charges its own lowest and some with a bond opened. The perfect crystal was searched likewise, with 4 in DFT.", "known_errors": "This kind of calculation missed its small check against measurements. In Si, r²SCAN binds neutral O 44% and neutral B 90% more strongly than measured, and neutral Au 53% more weakly, though measurements average over sites. A weaker check of sites, mostly against images of nitride alloys, passed with 9 of 10: in eight cases in GaN, AlN and diamond (four from one experiment) r²SCAN puts the solute on the observed side of the core, as its size alone would, and in GaN it picks the dislocation that gathers more Al, but not the one that gathers more Mg. Binding energies in other hosts, and the charge levels, are unchecked. In 15 repeats, a cell with 1.8 times the atoms changed r²SCAN's binding by 0.025 eV (3%) on average, and by up to 0.08 eV (20%) for a charged dopant in GaAs. In 5, a longer line changed it by 0.016 eV (1%) on average. In 29 random cases, two searches from different seeds, one twice as wide and neither with exchanges of atoms, gave main values within 0.05 eV in 25. For a vacancy and an interstitial in SiC they differed by 0.6 and 0.7 eV (19 and 66%). In 6 cases the energy at some charge differed by over 0.1 eV, so the other charges and the levels are less sure. On 67 bindings in 14 semiconductors, r²SCAN in VASP differed by 0.024 eV (2%) on average, and at most by 0.18 eV (43%), for Cu in InP. That leaves out five in which VASP ended in another spin state, and those in which it gave no value. In 58 tests of r²SCAN, PBEsol and RPBE on small cells, these settings gave forces within 0.5% of those at 600 eV with the default cores.", "doubts": ["Some of these results are doubtful; see the notes after them."], "charge": {"at_the_core": 1, "in_the_perfect_crystal": 1}, "binding_energy_eV": {"r²SCAN": 1.13, "HSE06": 1.14, "dielectric-dependent r²SCAN hybrid": 1.15}, "by_charge": {"+2": {"r²SCAN at the core": "4 C at 1.92–2.09 Å, 0.0 μB", "r²SCAN in the perfect crystal": "4 C at 1.95 Å, 0.0 μB", "binding_eV": {"r²SCAN": 0.81, "HSE06": 0.83}}, "+1": {"r²SCAN at the core": "4 C at 2.01–2.12 Å, 1.0 μB", "r²SCAN in the perfect crystal": "4 C at 1.99 Å, 1.0 μB", "binding_eV": {"r²SCAN": 1.13, "HSE06": 1.14}}, "0": {"r²SCAN at the core": "4 C at 2.07–2.16 Å, 2.0 μB", "r²SCAN in the perfect crystal": "4 C at 2.03 Å, 2.0 μB", "binding_eV": {"r²SCAN": 1.69, "HSE06": 1.7}}, "−2": {"r²SCAN at the core": "leaves electrons in a band", "r²SCAN in the perfect crystal": "leaves electrons in a band"}}, "charge_levels": {"about": "Transitions between the charges that count, in eV above the perfect crystal's valence edge, so with no shallow, hydrogen-like ones. HSE06 has only the charges that r²SCAN makes stable in or near its gap, at the core or in the crystal. The core's are given only within the window in which the clean core stays neutral, as judged by the clean array's bands and by opening a bond to trap two carriers.", "r²SCAN": {"crystal's_gap": 1.72, "in_the_perfect_crystal": {"+2/+1": 0.81, "+1/0": 1.39}, "window": [0.34, 1.66], "at_the_core": {"+2/+1": 0.49, "+1/0": 0.83}, "binding_eV_with_the_Fermi_level_at_the_window's_ends": [0.81, 1.69]}, "HSE06": {"crystal's_gap": 2.23, "in_the_perfect_crystal": {"+2/+1": 1.1, "+1/0": 1.76}, "window": [0.34, 2.18], "at_the_core": {"+2/+1": 0.79, "+1/0": 1.2}, "binding_eV_with_the_Fermi_level_at_the_window's_ends": [0.83, 1.7]}}, "structures_in_r²SCAN": {"about": "Of the main states. Atoms are given in Å from the guest, with z along the line, and at the core y normal to {001}. The crystal's nearest neighbours are 1.89 Å apart. A Löwdin charge depends on its basis, and suits only a comparison of the two places.", "clean_core": {"period_ang": 3.08, "in_6.16_ang_of_line": {"rings_of_3_4_5_or_7_atoms": {"5": 4, "7": 4}, "atoms_without_their_four_usual_neighbours": {"C bonded to 1 C and 3 Si": 4}}, "shortest_and_longest_bonds_ang": {"Si–C": [1.79, 2.07], "C–C": [1.64, 1.64]}, "least_and_greatest_bond_angle_deg": [92, 129]}, "at_the_core": {"ang_from_the_core's_middle": 3.1, "side": "away from the extra half-plane (stretched)", "clean_site's_Voronoi_volume_percent_over_the_crystal's": 19.8, "clean_site's_neighbours": {"C": 4}, "electron's_potential_energy_at_the_clean_site_over_the_far_atoms'_eV": -0.91, "nearest_atoms": "4 C at 2.01–2.12 Å", "ang_off_its_site": 0.1, "host_atoms_that_moved_over_0.3_bonds": 0, "Lowdin_charge_e": 1.22, "moment_added_to_the_cell_muB": 1.0, "guest's_Hirshfeld_moment_muB": 0.71, "charge_correction_eV": 0.1, "atoms": ["W 0.00 0.00 0.00", "C 0.00 -1.32 1.52", "C 0.00 -1.32 -1.52", "C 1.86 1.02 0.00", "C -1.86 1.02 0.00", "Si 0.00 -0.05 3.09", "Si 0.00 -0.05 -3.09", "Si 2.04 2.11 1.56", "Si -2.04 2.11 -1.56", "Si 2.04 2.11 -1.56", "Si -2.04 2.11 1.56", "Si 1.62 -2.48 1.54", "Si -1.62 -2.48 -1.54", "Si 1.62 -2.48 -1.54", "Si -1.62 -2.48 1.54", "Si 3.33 -0.23 0.00", "Si -3.33 -0.23 0.00"]}, "in_the_perfect_crystal": {"nearest_atoms": "4 C at 1.99 Å", "ang_off_its_site": 0.0, "host_atoms_that_moved_over_0.3_bonds": 0, "Lowdin_charge_e": 1.16, "moment_added_to_the_cell_muB": 1.0, "guest's_Hirshfeld_moment_muB": 0.67, "charge_correction_eV": 0.11, "atoms": ["W 0.00 0.00 0.00", "C -0.02 1.99 -0.02", "C 0.94 -0.69 1.61", "C -1.88 -0.65 0.02", "C 0.96 -0.66 -1.61", "Si -0.01 0.00 3.12", "Si -0.01 0.01 -3.12", "Si 1.81 2.54 0.00", "Si -1.79 -2.55 0.00", "Si -0.91 2.55 1.57", "Si 2.71 0.00 1.55", "Si -2.70 0.01 -1.57", "Si 0.90 -2.56 -1.55", "Si -2.72 0.01 1.58", "Si -0.92 2.56 -1.59", "Si 0.90 -2.58 1.56", "Si 2.73 0.01 -1.56"]}}, "notes_on_the_results": {"doubts": ["So whatever happens over about 5 Å from a core may owe more to the cell than to a lone dislocation."]}, "run_times": ["r²SCAN relaxation of the host alone in the dipole's cell, with a search for lower electronic states, in our DFT code (560 atoms): 261 s on 16 vCPUs (AMD EPYC).", "a search of a defect's sites and shapes, with the learned potential PET-MAD, 2 runs (560 to 576 atoms): 308 to 337 s each on 16 vCPUs (AMD EPYC).", "r²SCAN relaxation of the defect in the dipole's cell, with a search for lower electronic states, in our DFT code, 14 runs (560 atoms): 23 to 124 s each on one H100.", "relaxations with a learned potential, and not DFT, 8 runs (560 to 576 atoms): 3 to 10 s each on one shared H100.", "HSE06 single point of the defect in the dipole's cell, with a search for lower electronic states, in our DFT code, 3 runs (560 atoms): 44 to 56 s each on one H100.", "HSE06 single point of the host alone in the dipole's cell, with a search for lower electronic states, in our DFT code (560 atoms): 32 s on one H100.", "r²SCAN relaxation of carriers that the clean core traps, in the dipole's cell, with a search for lower electronic states, in our DFT code, 2 runs (560 atoms): 290 to 336 s each on 16 vCPUs (AMD EPYC).", "dielectric-dependent r²SCAN hybrid single point of the defect in the dipole's cell, with a search for lower electronic states, in our DFT code (560 atoms): 71 s on one H100.", "dielectric-dependent r²SCAN hybrid single point of the host alone in the dipole's cell, with a search for lower electronic states, in our DFT code (560 atoms): 39 s on one H200.", "r²SCAN relaxation of the host alone in the perfect supercell, with a search for lower electronic states, in our DFT code (576 atoms): 245 s on 16 vCPUs (AMD EPYC).", "r²SCAN relaxation of the defect in the perfect supercell, with a search for lower electronic states, in our DFT code, 4 runs (576 atoms): 22 to 106 s each on one H100.", "HSE06 single point of the defect in the perfect supercell, with a search for lower electronic states, in our DFT code, 3 runs (576 atoms): 34 to 95 s each on one H100.", "HSE06 single point of the host alone in the perfect supercell, with a search for lower electronic states, in our DFT code (576 atoms): 29 s on one H200.", "dielectric-dependent r²SCAN hybrid single point of the defect in the perfect supercell, with a search for lower electronic states, in our DFT code (576 atoms): 100 s on one H100.", "dielectric-dependent r²SCAN hybrid single point of the host alone in the perfect supercell, with a search for lower electronic states, in our DFT code (576 atoms): 36 s on one H200."]}